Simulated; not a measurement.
{"formula": "Fr2YCuBr6", "space_group": "Fm-3m", "property": "refractive index and optical absorption", "method": {"name": "r²SCAN+rVV10 by independent particles, moved to HSE06's gap, without excitons, local fields, phonons or spin–orbit coupling", "program": "dft", "known_error": "In our tests on 54 crystals with direct gaps over 1.2 eV, it missed the refractive index measured below the gap by 3% on average, while Abbe numbers were about a quarter too high, and absorption near the edge was often only half the measured."}, "notes": ["The onsets rest on HSE06's gap, which is too narrow in such halides, and leave out excitons, which lower a real edge and so take back part of that error. In our tests on five, that gap lay from 1.5 eV under the measured edge of absorption to 0.3 above it.", "The remaining notes are on the crystal's structure and ground state.", "Nearly all the compounds of Fr from which the hull is built are copies of like elements' compounds, so a missing competing phase is likelier than usual.", "r²SCAN binds monovalent Cu in halides too weakly against divalent Cu and the metal, by 0.3 to 0.5 eV for each Cu atom in our tests against measurement. So it makes the real CuCl, CuBr and CuI unstable, and halides with less Cu too stable.", "r²SCAN+rVV10 puts Cu's and Ag's filled d levels too high, so such a compound's gap is typically 1 to 2 eV too narrow, and can close."], "caution": "Some of these results are doubtful; see the notes after them.", "structure": {"cell": {"a": 10.924}, "sites": [["Fr", "8c", 0.25, 0.25, 0.25], ["Y", "4a", 0, 0, 0], ["Cu", "4b", 0.5, 0.5, 0.5], ["Br", "24e", 0.2551, 0, 0]], "relaxed_in": "r²SCAN+rVV10", "starting_structure": "a guess, made by putting other elements into another crystal's structure, with its cell estimated from like compounds, by learned potentials and a fit to DFT's volumes"}, "values": {"refractive_index_at_long_wavelengths": 1.88, "electronic_permittivity": 3.55, "refractive_index_at_589_nm": 1.93, "abbe_number": 29, "onset_of_direct_absorption_at_1_per_μm_eV": 4.37, "onset_above_band_gap_eV": 0.28, "onset_of_direct_absorption_at_10_per_μm_eV": 4.46, "direct_absorption_at_589_nm_per_μm": 0, "efficiency_of_an_ideal_solar_cell_0.5_μm_thick_by_direct_absorption_percent": 0.0}, "ground_state": {"method": "r²SCAN+rVV10", "program": "dft", "energy_above_hull_meV_per_atom": 27, "magnetic_order": "none"}, "notes_on_the_results": {"notes": ["Every transition is moved up by 1.48 eV, which makes the least direct gap 4.36 eV, as in HSE06. The band gap in HSE06 is 4.09 eV, and without phonons nothing is absorbed between the two.", "The transition across r²SCAN+rVV10's least direct gap, at X, is forbidden or nearly so: its Kane energy 2|p|²/m is under 0.01 eV. The first transition at that point whose mean Kane energy is 1 eV or more lies 2.07 eV higher. But absorption is strong just above that gap, so the transition across the least direct gap doesn't describe the edge.", "Up to 11 eV, the mean ε₂, smoothed by 0.1 eV, has peaks of 1.1 at 4.5 eV, 1.9 at 5.1 eV, 6.0 at 6.8 eV and 5.1 at 9.6 eV.", "Spin–orbit coupling, which is left out, narrows the least direct gap by 0.05 eV, and may move the onsets by as much."]}, "run_times": {"this_property": ["HSE06 single point with band energies (10 atoms, 3×3×3 k-mesh, bands at 4 k-points): 15 s on 16 vCPUs (Intel Xeon).", "r²SCAN+rVV10 single point with independent-particle optics, 2 runs (10 atoms, 4×4×4 k-mesh): 31 s (1 k-point for the optics, 29 empty bands) and 3.1 min (62 empty bands, k·p interpolation between the k-points) on 4 vCPUs (Intel Xeon).", "Together these used 19 vCPU-minutes."]}}